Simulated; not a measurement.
{"property": "how strain changes a hop's barrier", "host": "anatase TiO2", "formula": "TiO2", "defect": "an interstitial Zr", "symbol": "Zr_i", "method": "Plane-wave PAW DFT, in a supercell of 162 sites with one k-point away from Γ, Gaussian smearing of 0.01 eV and no symmetry, at 0 K and without vibrations, dispersion or spin–orbit coupling. The starts are the lowest form and the highest saddle of the lowest path for long-range travel that a search with elastic bands had found in r²SCAN, without strain and with an older build. r²SCAN relaxed the atoms to 0.005 eV/Å without strain, and to 0.01 at each strain of the series. The saddle, to twice those forces, came from a minimum-mode search that tested its curvature and order once but not its ends, and was mostly followed by relaxations across that mode and our own Newton steps along it. HSE06 and PBEsol each moved the atoms again, without strain. Each method has its own lattice and elastic constants, and its cutoff's middle is 570 eV in r²SCAN, 510 eV in HSE06 and 510 eV in PBEsol. Each relaxed cell was searched for lower electronic states. A strained one starts from the unstrained structure and magnetic order, so another form may come lower under strain. Dipoles come from the stress less the perfect supercell's, averaged over the defect's own symmetry. Charged formation energies have Kumagai and Oba's correction, with r²SCAN's static permittivity and its slope in the strain. Their dipoles take the band edge's own slope, in place of the program's estimated offset. A barrier is a plain difference of energies.", "known_error": "This kind missed its check against measurements. The main methods missed five measured migration volumes, all small, by 93% of their mean size on average. Only one was in a host with a gap, germanium, where r²SCAN has the right sign but over twice the size. No saddle's anisotropy was checked. A migration volume can depend on the supercell's size, mostly in oxides and Ge. In r²SCAN a larger supercell changed 13 of 77 migration volumes by over 10% and 0.5 Å³, with a median of 19% among those. Ten of them were among the 32 in oxides, and two among the five in Ge.", "definitions": "Strain and stress are positive in tension. The conventional cell's a lies along x and its b in the plane of x and y, and tensors are listed as xx, yy, zz, yz, xz and xy. The elastic dipole is minus the formation energy's slope in the strain, with the atoms' chemical potentials fixed. The relaxation volume is that energy's slope in the pressure, where 1 Å³ is 6.24 meV/GPa. It's the crystal's change of volume at a fixed number of sites. An atom's listed neighbours are only its nearest, and may leave out bonds that are over about a tenth longer. A charged defect's values depend on where its electrons go, and have the Fermi level tied to the valence band's top unless they name the conduction band. Where a strain splits either edge, dipoles and slopes take its mean. The barrier is the saddle's energy over the lowest form's, which needn't lie beside it, and leaves out the defect's formation. The migration dipole is the saddle's less the mean over the lowest form's orientations, and a positive migration volume means that pressure raises the barrier. Under biaxial strain the crystal is a film on the named plane with a free face, and under uniaxial stress a bar along the named direction with free sides, both by linear elasticity. Slopes are for the printed orientation under each equivalent plane or direction. The series takes at each sign the one that lowers the energy most, as if the defect could turn, and does so for the form and the saddle separately, so it gives the easiest copy of this hop, which needn't be enough for long-range travel. The barrier's slopes hold only while a strain splits the lowest form's orientations by less than kT.", "notes": ["This host's static permittivity grows quickly under tension, and its inverse is extrapolated linearly, so charged states' values there are less sure.", "In its lowest form the added Zr has taken a site of Ti, and the atom between the sites is the Ti that it ousted.", "This charge needn't be the stable one at a given Fermi level."], "host_crystal": {"space_group": "I4_1/amd", "a_b_c_Å": {"r²SCAN": [3.777, 3.777, 9.581], "HSE06": [3.759, 3.759, 9.586], "PBEsol": [3.77, 3.77, 9.553]}, "volume_per_atom_Å3": {"r²SCAN": 11.39, "HSE06": 11.29, "PBEsol": 11.31}, "bulk_modulus_GPa": {"r²SCAN": 189, "HSE06": 201, "PBEsol": 181}, "elastic_constants_in_r²SCAN_GPa": {"C11": 363, "C12": 159, "C13": 152, "C33": 209, "C44": 51, "C66": 65}, "band_gap_eV": {"r²SCAN": 2.52, "HSE06": 3.71, "PBEsol": 2.1}, "gap_under_pressure_meV_per_GPa": {"r²SCAN": -3.4, "HSE06": -1.3, "PBEsol": -7.5}}, "lowest_form": {"charge": 4, "net_spin_μB": 0, "structure_in_r²SCAN": {"point_group_within_0.1_Å": "m", "in_words": "One Zr has 6 O at 1.96 to 2.20 Å, and lies 0.17 Å from a site of Ti, which in the perfect crystal has 6 neighbours at a mean 1.95 Å. One Ti lies between the sites, with 5 O at 1.84 to 1.90 Å. The host's other largest moves are O by 0.65 Å.", "nearest_atoms_Å": ["Ti -1.04 0.00 -1.06", "Zr 1.04 0.00 1.06", "O -1.06 0.00 0.78", "O -1.03 -1.75 -1.71", "O -1.03 1.76 -1.70", "O 0.85 0.00 -1.13", "O -2.94 0.01 -1.10", "O 2.94 0.01 1.54", "O 0.77 0.01 3.05", "O 0.98 1.98 0.52", "O 0.99 -1.97 0.51"]}, "Bader_charges_and_volumes_in_r²SCAN": "Zr +2.69 e and 10.0 Å³; Ti +2.25 e and 7.0 Å³; the perfect host's O -1.19 e and 13.6 Å³; the perfect host's Ti +2.37 e and 6.9 Å³", "elastic_dipole_eV": {"r²SCAN": [39.1, 37.4, 27.6, 0.0, 2.8, 0.0], "HSE06": [40.2, 38.5, 28.9, 0.0, 3.0, 0.0], "PBEsol": [37.0, 35.9, 26.4, 0.0, 2.6, 0.0]}, "relaxation_volume_Å3": {"r²SCAN": 26.4, "HSE06": 26.3, "PBEsol": 26.0}, "relaxation_volume_with_the_Fermi_level_at_the_conduction_band_Å3": {"r²SCAN": 24.2, "HSE06": 25.4, "PBEsol": 21.2}}, "saddle": {"charge": 4, "net_spin_μB": 0, "structure_in_r²SCAN": {"point_group_within_0.1_Å": "2/m", "in_words": "One Zr lies between the sites, with 6 O at 1.99 to 2.11 Å and 4 Ti at 2.78 to 2.79 Å. The host's other largest moves are Ti by 0.37 Å, Ti by 0.37 Å, Ti by 0.36 Å and Ti by 0.36 Å.", "nearest_atoms_Å": ["Zr 0.00 0.00 0.00", "O 0.00 1.14 -1.63", "O 0.00 -1.14 1.63", "O -1.75 -0.92 -0.75", "O -1.75 0.92 0.74", "O 1.75 -0.92 -0.74", "O 1.75 0.92 0.75", "Ti 2.17 1.11 -1.33", "Ti -2.17 -1.11 1.33", "Ti -2.18 1.11 -1.34", "Ti 2.18 -1.11 1.34"]}, "Bader_charges_and_volumes_in_r²SCAN": "Zr +2.58 e and 9.7 Å³", "elastic_dipole_eV": {"r²SCAN": [44.7, 23.6, 24.5, -1.9, 0.0, 0.0], "HSE06": [45.9, 25.3, 25.1, -2.0, 0.0, 0.0], "PBEsol": [42.4, 22.6, 23.5, -1.7, 0.0, 0.0]}, "relaxation_volume_Å3": {"r²SCAN": 23.5, "HSE06": 23.2, "PBEsol": 23.2}, "relaxation_volume_with_the_Fermi_level_at_the_conduction_band_Å3": {"r²SCAN": 21.3, "HSE06": 22.4, "PBEsol": 18.4}}, "hop": {"largest_moves_between_its_ends": "Zr by (0.0, 1.9, 1.1) Å", "barrier_eV": {"r²SCAN": 2.06, "HSE06": 2.13, "PBEsol": 1.91}, "migration_dipole_eV": {"r²SCAN": [6.5, -14.7, -3.2, -1.9, 0.0, 0.0], "HSE06": [6.5, -14.1, -3.8, -2.0, 0.0, 0.0], "PBEsol": [6.0, -13.9, -2.8, -1.7, 0.0, 0.0]}, "migration_volume_Å3": {"r²SCAN": -2.9, "HSE06": -3.0, "PBEsol": -2.8}, "slopes_of_the_barrier": {"meV_per_%_of_biaxial_strain": {"(0 0 1)": {"r²SCAN": 36, "HSE06": 21, "PBEsol": 35}}, "meV_per_%_of_strain_under_uniaxial_stress": {"[1 0 0]": {"r²SCAN": -111, "HSE06": -116, "PBEsol": -101}, "[0 1 0]": {"r²SCAN": 140, "HSE06": 133, "PBEsol": 131}}}, "classical_rates_with_an_assumed_prefactor_of_1e13_per_s": {"at_400_°C": {"log10_of_hops_per_s": {"r²SCAN": -2.4, "HSE06": -3.0, "PBEsol": -1.3}, "factor_at_1_GPa_of_pressure": {"r²SCAN": 1.4, "HSE06": 1.4, "PBEsol": 1.4}, "range_of_the_methods_in_decades": 1.7}}}, "agreement_of_the_methods": "Each of the defect's volumes and slopes has 3 methods. Of the 8 that aren't close to zero, they agree on every sign, and their range is a median 10% of the largest size.", "series_in_r²SCAN": {"hydrostatic_pressure": {"volume_change_%": [-1.5, 0.0, 1.5], "pressure_GPa": [2.9, 0.0, -2.78], "lowest_form": {"mean_distance_from_Zr_to_its_5_nearest_O_Å": [2.032, 2.04, 2.048]}, "saddle": {"mean_distance_from_Zr_to_its_6_nearest_O_Å": [2.065, 2.069, 2.073]}, "barrier_eV": [2.006, 2.057, 2.109]}, "biaxial_strain_on_(0 0 1)": {"strain_%": [-2.0, -1.0, 0.0, 1.0, 2.0], "stress_GPa": [-5.89, -2.97, 0.0, 3.04, 6.17], "volume_change_per_unit_strain": 0.54, "lowest_form": {"mean_distance_from_Zr_to_its_5_nearest_O_Å": [2.023, 2.03, 2.04, 2.049, 2.06]}, "saddle": {"mean_distance_from_Zr_to_its_6_nearest_O_Å": [2.062, 2.066, 2.069, 2.072, 2.075]}, "barrier_eV": [1.979, 2.018, 2.057, 2.089, 2.113]}, "uniaxial_stress_along_[1 0 0]_unless_another_is_named": {"strain_%": [-1.0, 0.0, 1.0], "stress_GPa": [-2.46, 0.0, 2.42], "volume_change_per_unit_strain": 0.22, "lowest_form": {"direction": ["[0 1 0]", null, "[1 0 0]"], "mean_distance_from_Zr_to_its_5_nearest_O_Å": [2.034, 2.04, 2.042]}, "saddle": {"direction": ["[0 1 0]", null, "[1 0 0]"], "mean_distance_from_Zr_to_its_6_nearest_O_Å": [2.071, 2.069, 2.074]}, "barrier_eV": [1.916, 2.057, 1.959]}}, "run_times": ["r²SCAN relaxation and search for lower states of the perfect supercell, in the DFT code (162 atoms): 199 s on 8 vCPUs (AMD EPYC).", "r²SCAN relaxation and search for lower states, in the DFT code (163 atoms): 652 s on 8 vCPUs (Intel Xeon).", "r²SCAN relaxations and searches for lower states under strain of the perfect supercell, in the DFT code, 4 runs (162 atoms): 384 to 749 s each on 8 vCPUs (AMD EPYC).", "r²SCAN relaxations and searches for lower states under strain, in the DFT code (163 atoms): 2,534 s on 8 vCPUs (AMD EPYC).", "r²SCAN saddle search and search for lower states, in the DFT code (163 atoms): 3,025 s on 8 vCPUs (Intel Xeon).", "r²SCAN saddle searches and searches for lower states under strain, in the DFT code (163 atoms): 2,168 s on 8 vCPUs (Intel Xeon).", "HSE06 relaxation and search for lower states of the perfect supercell, in the DFT code (162 atoms): 39 s on one H200.", "HSE06 relaxation and search for lower states, in the DFT code (163 atoms): 38 s on one H100.", "HSE06 saddle search and search for lower states, in the DFT code (163 atoms): 41 s on one H100.", "PBEsol relaxation and search for lower states of the perfect supercell, in the DFT code (162 atoms): 100 s on 8 vCPUs (AMD EPYC).", "PBEsol relaxation and search for lower states, in the DFT code (163 atoms): 170 s on 8 vCPUs (AMD EPYC).", "PBEsol saddle search and search for lower states, in the DFT code (163 atoms): 146 s on 8 vCPUs (AMD EPYC)."]}